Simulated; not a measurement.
{"material": "amorphous SiO₂/largely crystalline HfO₂ with an oxide layer of 50% Be and 50% V", "family": "dipole layers between amorphous silica and largely crystalline hafnia", "design": {"dopant": "V", "codopant": "Be", "share": 50}, "added_cations_1e14_per_cm2": {"Be": 3.63, "V": 3.63}, "method": "Learned potentials made this structure. NEP89 quenched the two films, and PET-MAD relaxed them, and then, with every mass set to 25 u, melted the middle of the stack at 5000 K, held it at 3200 K for 4.5 ps, cooled it to 1400 K in 9 ps and then to 100 K, and relaxed it. r²SCAN at 500 eV (PAW, Γ point, dipole correction) then relaxed it for up to 12 steps, towards 0.12 eV/Å. Atoms tagged 0 stayed where the potentials put them, and those tagged 2 moved as one body. The undoped stacks' and crystalline oxides' values were calculated beforehand in the DFT code, with the same PAW files. A threshold shift is the vacuum step of a blank, which is the same stack with a layer of HfO₂, less this stack's.", "check_against_measurements": "This method missed its check: for six elements, differences between mean shifts were 0.32 V off, where 0.25 was allowed and predicting no change gives 0.44. That supports a large change's direction, and not its size. The other quantities are unchecked. No measured shift was compared for Be. No measured shift was compared for V.", "limits": "There is no silicon channel, gate metal or fixed charge, and the layer was put at the interface by hand. The potentials have no explicit long-range electrostatics. PET-MAD's energies favour large dipoles more than r²SCAN's do, so it probably exaggerates differences between layers. The slab's free faces can set its gap. The melt's height is fixed by an assumed volume for each oxide, which the added thickness mostly repeats.", "note": "This is one small glass. Its step scatters from glass to glass by 0.6 to 1.2 V, depending on the layer, so only the mean of many is a prediction. A state's shares are as the DFT code divides it among the atoms, and another division would give other shares.", "zero_of_the_shifts": "The blank only adds HfO₂ to HfO₂, which should shift nothing, yet its vacuum step lies 0.26 ± 0.05 V from that of the stack with no layer, for an unknown cause. So the zero of these shifts is unsure by about that much, and those from the blank were mostly more negative than the measured ones.", "threshold_shift_of_all_cells_V": {"mean": 0.004, "standard_error": 0.084, "cells": 123, "mean_from_the_stack_with_no_layer": 0.261}, "r2SCAN": {"vacuum_step_hafnia_less_silica_eV": -0.077, "slab_gap_eV": 1.815, "highest_filled_state_shares": {"O": 0.95, "Si": 0.0, "Hf": 0.05, "Be": 0.0, "V": 0.0}, "lowest_empty_state_shares": {"O": 0.28, "Si": 0.01, "Hf": 0.02, "Be": 0.0, "V": 0.68}, "threshold_shift_V": -1.274, "largest_force_left_eV_per_angstrom": 0.09, "dopants": {"Be": {"effective_coordination_number": 3.17, "oxygen_bond_angstrom": 1.562, "share_of_its_oxygens_on_Si": 0.33, "share_of_its_oxygens_on_Hf": 0.58}, "V": {"effective_coordination_number": 3.87, "oxygen_bond_angstrom": 1.699, "share_of_its_oxygens_on_Si": 0.19, "share_of_its_oxygens_on_Hf": 0.69}}, "Si_O_Si_bridges": 45, "oxygens_on_one_Si": 6, "O_O_bonds": 0}, "structure_from_the_learned_potentials": {"cell_angstrom": [10.5, 10.5, 29.0], "elements": "O O O O Si O O Si O Si O Si O O O O O Si Si O O Si Si Si O Si O O O Si O O O Si Si O O O Si O Si O O Si O Si O O Si O O O O O Si O O O O O O Si O Si Si O O O Si O O Si O O Hf O O O O O Hf O Hf Hf O O O Hf Hf O Hf Hf O O Hf Hf O O O O O O O O O Hf O O Hf Hf O O O O O O O Hf O O O Hf Hf Hf O Hf Hf O O O Hf O O O Hf O O O Hf O Hf O Hf O Be V Be O O O V O O V O V O Be Be O O O O O O O", "tags": "1110101011001110101010100111111101010000011100000000000110011100111100011122121222121121222221111111221212212122121121211121112222122112211121221111111111111111111111", "positions_angstrom": [[2.87, 5.625, 11.942], [7.682, 8.414, 9.722], [9.704, 2.602, 12.122], [5.884, 2.443, 5.69], [0.394, 1.603, 11.577], [0.564, 1.267, 5.605], [2.039, 3.935, 13.951], [8.22, 1.629, 8.49], [8.758, 6.152, 9.827], [3.024, 5.995, 10.368], [4.979, 0.571, 7.455], [3.121, 4.092, 7.872], [9.044, 8.534, 11.944], [0.29, 8.989, 9.932], [1.512, 5.589, 16.938], [8.508, 2.124, 5.45], [1.185, 8.374, 12.315], [9.2, 8.319, 6.067], [1.513, 8.26, 9.192], [8.0, 7.351, 5.461], [5.751, 0.938, 10.032], [5.835, 0.018, 8.708], [7.568, 8.377, 11.334], [1.862, 1.843, 8.967], [3.276, 1.653, 5.821], [4.226, 8.052, 9.136], [8.38, 1.936, 10.041], [3.289, 4.773, 9.348], [9.356, 5.686, 12.635], [9.786, 5.901, 14.224], [7.737, 4.215, 11.213], [1.703, 6.75, 9.797], [7.012, 6.582, 7.738], [8.296, 5.742, 11.389], [3.934, 6.487, 6.359], [2.948, 8.993, 9.462], [9.583, 1.3, 7.686], [5.411, 6.386, 5.665], [4.66, 1.943, 6.639], [0.157, 7.94, 5.418], [6.974, 6.236, 6.137], [10.344, 0.153, 11.905], [3.146, 1.774, 9.986], [8.241, 2.717, 11.426], [1.915, 0.639, 7.875], [9.534, 1.0, 6.083], [1.792, 3.168, 8.004], [2.84, 7.321, 5.5], [8.152, 7.243, 8.698], [7.395, 0.229, 8.302], [2.162, 9.77, 5.614], [4.149, 7.168, 7.801], [7.429, 4.682, 5.818], [3.195, 5.057, 6.584], [1.643, 8.293, 5.997], [6.602, 9.61, 11.838], [4.327, 6.981, 10.341], [9.048, 9.944, 5.816], [7.467, 2.858, 7.732], [7.135, 6.858, 11.752], [3.697, 10.422, 14.605], [5.959, 0.56, 11.57], [4.41, 3.12, 7.729], [1.981, 0.748, 6.23], [3.349, 1.8, 11.596], [0.605, 1.852, 9.984], [5.464, 9.019, 9.006], [1.872, 1.731, 12.265], [7.337, 3.072, 6.124], [9.196, 7.953, 7.67], [1.437, 8.235, 7.594], [0.015, 9.086, 11.551], [1.835, 0.93, 18.457], [0.458, 5.99, 19.674], [2.12, 0.499, 23.154], [0.367, 6.898, 23.579], [5.638, 8.288, 17.753], [2.123, 9.746, 21.57], [7.364, 8.59, 19.991], [5.621, 9.753, 21.567], [9.119, 0.5, 23.152], [5.62, 7.226, 21.768], [9.13, 5.166, 19.454], [5.62, 0.503, 23.151], [7.267, 3.234, 19.925], [8.456, 8.986, 17.442], [5.62, 1.976, 21.761], [7.484, 2.231, 18.268], [7.371, 8.34, 22.05], [7.371, 4.457, 23.524], [5.62, 5.752, 23.156], [0.372, 3.085, 22.052], [3.871, 4.456, 23.527], [5.561, 3.339, 17.79], [6.237, 4.079, 15.61], [8.905, 9.676, 19.318], [7.224, 5.787, 19.427], [3.881, 5.732, 19.3], [3.953, 6.558, 16.508], [0.104, 2.54, 16.377], [0.37, 4.455, 23.524], [9.121, 7.221, 21.758], [9.263, 1.084, 18.712], [7.373, 6.9, 23.577], [6.532, 5.914, 16.284], [7.371, 3.09, 22.05], [2.12, 7.218, 21.764], [7.067, 3.941, 13.874], [3.869, 8.338, 22.054], [0.341, 2.239, 18.383], [7.37, 9.707, 23.525], [0.369, 9.705, 23.521], [3.082, 2.407, 15.991], [2.12, 1.968, 21.763], [0.2, 8.277, 16.33], [3.856, 8.473, 20.006], [3.868, 6.898, 23.582], [5.571, 4.723, 19.484], [9.121, 1.971, 21.763], [0.803, 6.497, 14.277], [3.902, 3.198, 19.917], [2.081, 4.918, 19.489], [3.87, 3.089, 22.052], [2.026, 7.39, 16.289], [7.745, 2.906, 16.29], [2.282, 9.601, 19.339], [2.12, 5.749, 23.156], [5.62, 4.504, 21.569], [3.87, 1.648, 23.578], [3.872, 9.707, 23.528], [3.699, 2.035, 18.285], [7.369, 1.65, 23.576], [9.118, 9.749, 21.567], [0.449, 3.37, 19.989], [5.567, 9.47, 19.399], [9.121, 4.498, 21.566], [0.37, 1.646, 23.582], [2.102, 3.459, 17.98], [1.46, 3.918, 15.921], [9.915, 4.543, 15.175], [9.12, 5.751, 23.15], [4.061, 0.402, 19.369], [0.371, 8.335, 22.05], [2.122, 4.497, 21.571], [9.242, 3.503, 16.282], [5.43, 7.303, 16.388], [3.966, 8.892, 14.565], [6.871, 0.45, 18.881], [5.326, 8.305, 15.007], [4.065, 3.173, 12.146], [4.25, 1.25, 15.445], [4.446, 0.699, 12.134], [9.193, 3.714, 18.044], [3.41, 4.458, 13.161], [2.508, 8.689, 17.64], [9.171, 7.654, 16.618], [2.737, 8.007, 14.475], [6.443, 2.656, 13.481], [1.581, 7.608, 13.525], [9.255, 6.434, 17.723], [6.962, 1.812, 12.205], [4.489, 4.843, 14.348], [8.78, 6.954, 14.983], [5.481, 2.169, 14.589], [4.877, 0.8, 16.914], [0.295, 9.048, 19.735]]}, "structure_after_r2SCAN": {"cell_angstrom": [10.5, 10.5, 29.0], "elements": "O O O O Si O O Si O Si O Si O O O O O Si Si O O Si Si Si O Si O O O Si O O O Si Si O O O Si O Si O O Si O Si O O Si O O O O O Si O O O O O O Si O Si Si O O O Si O O Si O O Hf O O O O O Hf O Hf Hf O O O Hf Hf O Hf Hf O O Hf Hf O O O O O O O O O Hf O O Hf Hf O O O O O O O Hf O O O Hf Hf Hf O Hf Hf O O O Hf O O O Hf O O O Hf O Hf O Hf O Be V Be O O O V O O V O V O Be Be O O O O O O O", "tags": "1110101011001110101010100111111101010000011100000000000110011100111100011122121222121121222221111111221212212122121121211121112222122112211121221111111111111111111111", "positions_angstrom": [[2.755, 5.628, 11.904], [7.661, 8.411, 9.707], [9.666, 2.596, 12.108], [5.884, 2.443, 5.69], [0.346, 1.586, 11.556], [0.564, 1.267, 5.605], [1.859, 3.915, 13.862], [8.22, 1.629, 8.49], [8.733, 6.137, 9.804], [2.981, 6.0, 10.348], [4.979, 0.571, 7.455], [3.121, 4.092, 7.872], [8.993, 8.509, 11.929], [0.237, 8.986, 9.893], [1.323, 5.572, 16.881], [8.508, 2.124, 5.45], [1.124, 8.348, 12.247], [9.2, 8.319, 6.067], [1.485, 8.266, 9.19], [8.0, 7.351, 5.461], [5.746, 0.942, 10.025], [5.835, 0.018, 8.708], [7.52, 8.356, 11.32], [1.862, 1.843, 8.967], [3.276, 1.653, 5.821], [4.201, 8.058, 9.138], [8.361, 1.915, 10.044], [3.278, 4.776, 9.34], [9.28, 5.655, 12.57], [9.642, 5.901, 14.166], [7.67, 4.187, 11.158], [1.667, 6.744, 9.752], [7.012, 6.582, 7.738], [8.22, 5.715, 11.345], [3.934, 6.487, 6.359], [2.919, 8.996, 9.469], [9.583, 1.3, 7.686], [5.411, 6.386, 5.665], [4.66, 1.943, 6.639], [0.157, 7.94, 5.418], [6.974, 6.236, 6.137], [10.269, 0.141, 11.854], [3.14, 1.766, 9.977], [8.196, 2.705, 11.423], [1.915, 0.639, 7.875], [9.534, 1.0, 6.083], [1.792, 3.168, 8.004], [2.84, 7.321, 5.5], [8.152, 7.243, 8.698], [7.395, 0.229, 8.302], [2.162, 9.77, 5.614], [4.149, 7.168, 7.801], [7.429, 4.682, 5.818], [3.195, 5.057, 6.584], [1.643, 8.293, 5.997], [6.564, 9.597, 11.815], [4.284, 6.986, 10.34], [9.048, 9.944, 5.816], [7.467, 2.858, 7.732], [7.066, 6.836, 11.7], [3.512, 10.455, 14.495], [5.929, 0.553, 11.564], [4.41, 3.12, 7.729], [1.981, 0.748, 6.23], [3.306, 1.782, 11.591], [0.592, 1.855, 9.969], [5.438, 9.026, 9.006], [1.827, 1.666, 12.242], [7.337, 3.072, 6.124], [9.196, 7.953, 7.67], [1.437, 8.235, 7.594], [-0.051, 9.075, 11.513], [1.571, 0.917, 18.361], [0.185, 5.98, 19.577], [1.82, 0.485, 23.046], [0.067, 6.884, 23.47], [5.413, 8.311, 17.636], [1.823, 9.732, 21.462], [7.074, 8.578, 19.881], [5.321, 9.739, 21.458], [8.819, 0.486, 23.044], [5.32, 7.212, 21.659], [8.876, 5.119, 19.366], [5.32, 0.489, 23.043], [6.982, 3.196, 19.809], [8.214, 8.966, 17.322], [5.32, 1.962, 21.653], [7.222, 2.206, 18.154], [7.071, 8.326, 21.942], [7.071, 4.444, 23.415], [5.32, 5.739, 23.047], [0.072, 3.072, 21.944], [3.571, 4.443, 23.419], [5.313, 3.37, 17.645], [6.043, 4.117, 15.556], [8.613, 9.662, 19.211], [6.964, 5.75, 19.322], [3.605, 5.714, 19.201], [3.778, 6.563, 16.395], [-0.126, 2.52, 16.269], [0.07, 4.442, 23.416], [8.821, 7.207, 21.65], [8.993, 1.064, 18.589], [7.073, 6.886, 23.469], [6.376, 5.961, 16.189], [7.071, 3.076, 21.942], [1.82, 7.205, 21.656], [6.9, 3.986, 13.812], [3.569, 8.324, 21.946], [0.069, 2.213, 18.273], [7.07, 9.694, 23.417], [0.069, 9.691, 23.413], [2.875, 2.413, 15.883], [1.82, 1.955, 21.655], [-0.011, 8.22, 16.264], [3.574, 8.47, 19.896], [3.568, 6.884, 23.474], [5.302, 4.711, 19.381], [8.821, 1.958, 21.655], [0.667, 6.479, 14.22], [3.623, 3.182, 19.796], [1.807, 4.902, 19.378], [3.57, 3.075, 21.944], [1.838, 7.375, 16.231], [7.528, 2.897, 16.176], [1.998, 9.602, 19.25], [1.82, 5.735, 23.048], [5.32, 4.49, 21.46], [3.569, 1.635, 23.47], [3.571, 9.693, 23.419], [3.426, 2.021, 18.187], [7.069, 1.636, 23.468], [8.818, 9.735, 21.459], [0.141, 3.365, 19.876], [5.284, 9.465, 19.31], [8.821, 4.484, 21.458], [0.07, 1.633, 23.474], [1.827, 3.422, 17.876], [1.234, 3.904, 15.851], [9.729, 4.55, 15.115], [8.82, 5.738, 23.042], [3.785, 0.396, 19.263], [0.071, 8.321, 21.941], [1.822, 4.484, 21.463], [9.026, 3.486, 16.206], [5.25, 7.324, 16.276], [3.785, 8.925, 14.499], [6.608, 0.432, 18.776], [5.152, 8.336, 14.896], [3.962, 3.18, 12.13], [4.069, 1.27, 15.354], [4.411, 0.687, 12.105], [8.949, 3.7, 17.926], [3.247, 4.45, 13.126], [2.274, 8.711, 17.543], [8.947, 7.629, 16.526], [2.566, 8.037, 14.438], [6.346, 2.665, 13.466], [1.452, 7.596, 13.487], [9.0, 6.395, 17.615], [6.921, 1.805, 12.206], [4.312, 4.851, 14.315], [8.61, 6.963, 14.855], [5.321, 2.175, 14.511], [4.664, 0.805, 16.829], [0.004, 9.044, 19.619]]}, "run_times": ["melt and quench of 2 cells with the learned potential PET-MAD, 64 runs (166 atoms): 1,975 to 5,824 s each on 4 vCPUs (AMD EPYC, Intel Xeon).", "r²SCAN relaxation, 127 runs (166 atoms): 112 to 1,187 s each on 16 vCPUs (AMD EPYC, Intel Xeon).", "HSE06 single point, 4 runs (166 atoms): 580 to 856 s each on 16 vCPUs (AMD EPYC, Intel Xeon)."]}